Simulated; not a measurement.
{"formula": "Sc5Pt9Si7", "space_group": "P-6", "property": "optical response and colour of a metal", "method": {"name": "r²SCAN", "program": "dft", "known_error": "In our tests on 21 metals, its reflectance near 633 nm missed the measured one by 4 percentage points in the median, but by 19 to 28 in copper, TiN and AuAl₂, and in an earlier test by 38 in VN."}, "notes": ["The spectrum is that of independent particles, without local fields or spin–orbit coupling. The free electrons' damping isn't calculated, but taken as 0.1 eV. The transitions between bands are smeared by 0.1 eV, and their lifetimes, which would smooth peaks and dips, are left out.", "A reflectance is a flat surface's at normal incidence, and the colour is that of its mirror reflection in daylight. They and ε are means over polarisations. The film is free-standing and has that mean ε, and the sunlight is AM1.5G. The sphere is far smaller than the wavelength, and a value for a range is a mean over photon energy.", "The lowest plasmon is taken as the first energy at which ε₁ rises through zero with an ε₂ under 2, or under 5 if that zero is sharp. The strongest peak of energy loss can lie far higher. Over 8 eV ε₁ often grazes zero, so the plasmon can be many eV wide, and another zero could have counted. Its energy hasn't been tested against measurement."], "structure": {"cell": {"a": 9.96, "c": 3.898}, "sites": [["Sc", "1a", 0, 0, 0], ["Sc", "1d", "1/3", "2/3", 0.5], ["Sc", "3j", 0.4366, 0.2082, 0], ["Pt", "3j", 0.1168, 0.7309, 0], ["Pt", "3k", 0.0171, 0.2497, 0.5], ["Pt", "3k", 0.505, 0.4564, 0.5], ["Si", "1f", "2/3", "1/3", 0.5], ["Si", "3j", 0.0932, 0.4772, 0], ["Si", "3k", 0.2387, 0.221, 0.5]], "relaxed_in": "r²SCAN", "starting_structure": "a calculated one from the Materials Project"}, "values": {"unscreened_plasma_energy_of_free_electrons_eV": 1.36, "least_unscreened_plasma_energy_over_polarisations_eV": 1.08, "polarisation_of_plasmon_and_onset": "along c", "lowest_plasmon_eV": 19.21, "interband_onset_eV": null, "reflectance_percent": {"450 nm": 49, "550 nm": 51, "633 nm": 52, "650 nm": 52}, "permittivity_at_633_nm": {"ε1": 12, "ε2": 24}, "interband_ε2": {"0.5 eV": 21, "0.75 eV": 16, "1 eV": 16, "1.25 eV": 23, "1.5 eV": 22, "2 eV": 24, "3 eV": 15, "5 eV": 9.6}, "colour_CIELAB": {"L*": 77, "a*": 0, "b*": 2, "C*": 2}, "sunlight_absorbed_by_an_opaque_piece_percent": 50, "daylight_through_a_10_nm_film_percent": 20, "width_of_hyperbolic_range_eV": 0.0, "absorption_of_a_small_sphere_in_water_um2_per_um3": {"400 to 700 nm": 11, "700 to 1350 nm": 3.1}, "mean_interband_ε2_from_800_to_2500_nm": 19}, "ground_state": {"method": "r²SCAN", "program": "dft", "energy_above_hull_meV_per_atom": 0, "magnetic_order": "none"}, "notes_on_the_results": {"notes": ["The free electrons' plasma energy is 1.36 eV (1.1 across c and 1.8 along c). The plasmon is given for light polarised along c, where the crystal conducts best. That polarisation's ε₁ first rises through zero at 0.27 eV, but with an ε₂ of 35 that is too damped to count as a plasmon. The lowest zero that is sharp, or has little loss, is the plasmon at 19.21 eV.", "Up to 8 eV, the mean ε₂ of the transitions between bands has a local peak of 24 at 1.9 eV. For light polarised along c, the ε₂ of the transitions between bands is already over 1 at 0.3 eV, the lowest energy that is looked at, so no onset is given. A clear window, in which it stays under 1 just above the plasmon, is looked for only where the plasmon lies under 5 eV.", "At 633 nm, depending on the polarisation, it reflects 53% across c and 51% along c, a contrast of 2 points.", "The absorption of a small sphere of it in water has no strong, clear peak between 0.5 and 5 eV, but rises to 48 μm² per μm³ by 5 eV. The sphere's plasmon needs ε₁ near −3.5 and a small ε₂.", "From 5.51 eV to 6.93 eV, ε₁ is negative for one polarisation and positive for another, and that is the widest of several such stretches. But to count as hyperbolic it has to be larger in size than ε₂ in both, and no such range is 0.05 eV wide. Within that stretch it comes nearest at 6.23 eV, where ε is −0.76 + 7.5i across c and 0.73 + 7.1i along c."]}, "run_times": {"this_property": ["r²SCAN single point with independent-particle optics (21 atoms, 275 k-points, 171 empty bands): 2.9 h on 16 vCPUs (AMD EPYC)."]}}